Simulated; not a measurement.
{"material": "amorphous Ta₇₈Hf₁₇Si₅ oxide", "nominal_atomic_percent": {"Hf": 5.01, "O": 70.5, "Si": 1.47, "Ta": 23.01}, "how_its_cells_were_made": "The learned potential PET-MAD-S 1.6 cooled 6 melts of about 100 atoms (starting temperature 4100 to 4500 K) at 91 to 99 K/ps, with its pressure corrected to DFT's, to 45% of their starting temperature, and then to 300 K in a few ps. VASP, in r²SCAN+rVV10 without spin, then relaxed each glass's atoms and volume at 0 K. Springs kept the hot anions from pairing. So fast a quench leaves more disorder than a real glass has, and the composition may really crystallise or unmix.", "cell": "Number 2 of 6. One cell's values scatter about the glass's.", "atoms_in_the_cell": {"Hf": 5, "O": 69, "Si": 2, "Ta": 22}, "structure": {"method": "A learned potential's quench, last relaxed in r²SCAN+rVV10 by our DFT code.", "cubic_cell_side_angstrom": 10.977, "positions_angstrom": {"Hf": [[3.91, 1.71, 8.1], [8.7, 10.49, 8.95], [5.44, 9.13, 7.45], [3.13, 7.48, 8.6], [9.32, 1.21, 5.98]], "O": [[6.9, 9.48, 8.85], [9.41, 10.55, 4.63], [6.72, 7.61, 6.74], [4.88, 4.88, 10.6], [5.47, 5.27, 7.89], [3.39, 9.48, 8.48], [7.54, 3.53, 10.64], [2.13, 6.24, 1.99], [3.94, 4.71, 5.72], [5.07, 0.16, 7.46], [1.18, 2.09, 10.33], [10.07, 3.31, 9.55], [7.78, 0.25, 7.09], [7.4, 6.14, 10.12], [0.68, 3.26, 1.74], [1.14, 4.27, 5.31], [9.44, 2.11, 1.28], [1.44, 0.36, 3.97], [5.3, 2.46, 6.44], [3.28, 3.61, 8.41], [4.73, 8.81, 3.26], [10.08, 6.29, 9.43], [5.96, 10.02, 5.33], [4.19, 7.57, 6.71], [9.63, 8.84, 8.21], [9.78, 1.04, 8.11], [2.81, 2.33, 6.16], [3.69, 0.77, 10.03], [7.81, 3.41, 2.47], [10.89, 5.43, 2.95], [5.71, 2.21, 1.03], [5.05, 1.09, 4.26], [9.79, 8.2, 2.96], [9.61, 5.67, 6.46], [7.39, 6.18, 2.45], [9.09, 4.65, 4.12], [2.78, 2.83, 3.72], [10.95, 10.38, 9.79], [2.42, 1.09, 1.74], [0.37, 1.49, 6.31], [5.53, 2.53, 9.07], [7.61, 1.6, 4.9], [2.11, 6.11, 7.55], [9.08, 3.1, 6.48], [4.62, 6.13, 1.91], [3.18, 3.25, 0.79], [1.64, 8.84, 2.82], [0.76, 3.65, 7.71], [7.15, 4.88, 5.79], [1.3, 8.37, 9.12], [9.54, 4.84, 0.9], [8.66, 8.72, 10.54], [10.46, 10.65, 1.93], [0.09, 7.73, 0.67], [5.81, 6.37, 4.33], [0.59, 7.13, 4.62], [2.09, 9.96, 0.41], [7.2, 8.99, 3.13], [6.09, 8.2, 0.81], [1.9, 0.83, 8.3], [5.55, 3.81, 3.67], [7.94, 4.53, 8.3], [7.44, 0.32, 2.32], [5.22, 7.74, 9.09], [4.77, 10.9, 1.76], [7.9, 0.64, 10.48], [10.51, 2.44, 3.97], [1.6, 4.76, 10.75], [3.15, 6.93, 10.49]], "Si": [[1.54, 3.27, 0.4], [8.47, 4.54, 6.76]], "Ta": [[4.03, 1.41, 0.78], [6.84, 7.92, 10.14], [6.11, 4.23, 9.41], [9.09, 4.75, 10.09], [3.25, 5.48, 0.6], [2.4, 4.39, 6.98], [1.87, 10.26, 9.57], [9.88, 3.62, 2.42], [5.77, 10.4, 3.28], [6.29, 0.85, 5.97], [7.2, 4.8, 3.68], [4.31, 2.97, 4.76], [0.6, 7.25, 2.42], [10.77, 5.54, 4.92], [9.0, 9.85, 3.0], [5.56, 6.27, 6.28], [1.33, 10.54, 2.16], [0.32, 2.09, 8.55], [10.42, 8.09, 9.76], [1.25, 2.05, 4.72], [7.62, 1.8, 0.91], [5.79, 7.35, 2.57]]}}, "density": {"method": "The volume that VASP's r²SCAN+rVV10 gave after the learned potential's quench.", "known_error": "It was 4% from the measured density (root mean square) in 45 oxide glasses and dense films.", "g_per_cm3": 7.57}, "thermal_conductivity": {"method": "Calculated by the harmonic theory of Allen and Feldman, in r²SCAN+rVV10 without spin, by our plane-wave PAW DFT code. That relaxed the cell's atoms again at its volume, to 0.003 eV/Å, and found its force constants by perturbation theory, at 500 eV and Γ. They were interpolated to 4×4×4 wavevectors, with the long-ranged forces of the Born charges. A mode's diffusivity sums its couplings to the others by the heat flux, and we gave that sum's delta function a Gaussian's standard deviation of 1.2 meV, which is four spacings of the lower half of the modes. The modes have Bose–Einstein statistics, and the structure is frozen at every temperature. Anharmonicity, the long free paths of sound waves, any electrons' heat and a film's interfaces are left out.", "known_error": "It usually reads low, and it failed its check on films. For about 55 bulk oxide glasses at room temperature, it gave a median 0.8 of the measured value, and 0.65 to 1.1 for eight in ten. About a quarter of those were measured as diffusivities, which we multiplied by our own heat capacities. For 19 oxide and nitride films the median was 0.8 too, but that range was 0.5 to 1.6, and it predicted the changes between one laboratory's films no better than assuming none. In–Zn and In–Ga–Zn oxides read 0.45 to 0.75, and no oxide of Hf or Zr could be checked. Other temperatures are nearly unchecked, and the cold values can be much lower still, as Si₃N₄'s was at 100 K.", "at_300_k_w_per_m_k": 0.655, "along_x_y_and_z_at_300_k_w_per_m_k": [0.724, 0.659, 0.583], "by_temperature_w_per_m_k": {"100 K": 0.341, "150 K": 0.458, "200 K": 0.544, "250 K": 0.608, "300 K": 0.655, "400 K": 0.719, "500 K": 0.756, "600 K": 0.779}}, "dielectric_response": {"method": "Perturbation theory in r²SCAN+rVV10 by our DFT code, on a shifted 2×2×2 mesh, with the ions' part from the harmonic modes at Γ. One soft mode can dominate that part in a cell.", "known_error": "These weren't themselves checked against measurements. In 356 oxide cells both constants were a median 2% above those of a method in VASP, whose static constant erred by about 25% against measured oxides. That one was 1.6 to 1.8 times too high for five of nine films with much La or Zr, and only 0.4 to 0.6 of the four highest measured constants, those of Nb₂O₅, SrTa₂O₆, LaLuO₃ and a bismuth borate.", "electronic_dielectric_constant": 4.17, "static_dielectric_constant": 18.5, "mean_born_charges_e": {"Hf": 5.35, "O": -2.43, "Si": 3.74, "Ta": 6.05}}, "run_times": ["r²SCAN+rVV10 relaxation, perturbation theory with a field and Allen–Feldman sums in our DFT code (98 atoms): 572 s on 16 vCPUs (AMD EPYC)."]}